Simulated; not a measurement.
{"formula": "Hf2AlSi", "space_group": "Amm2", "property": "Bader charges", "method": {"name": "r²SCAN, with Bader's analysis of the density", "program": "our DFT code", "known_error": "In our tests on over 100 crystals, our DFT code's and VASP's mean charges of an element differed by 0.01 e in the median, and by about 0.3 e at most, in perchlorates, where our DFT code's match a calculation with all the electrons."}, "notes": ["Sites are numbered by element in the order of the structure's list, and are given only where an element's atoms differ by 0.05 e or more.", "A Bader charge is not an oxidation state: in a salt it's usually smaller, and in an alloy it also counts how the atoms share the space.", "Our own script averages the atoms' charges, and gives any maximum of the density on a bond between two like atoms of a non-metal or metalloid to those atoms.", "Electrons between the atoms, as in an electride, count as an atom's unless the density has a maximum there.", "The values leave out spin–orbit coupling."], "structure": {"cell": {"a": 3.81, "b": 3.746, "c": 10.069}, "sites": [["Hf", "2a", 0, 0, 0], ["Hf", "2b", 0.5, 0, 0.2956], ["Al", "2a", 0, 0, 0.7249], ["Si", "2b", 0.5, 0, 0.5694]], "relaxed_in": "r²SCAN", "starting_structure": "a calculated one from the Materials Project"}, "values": {"mean_charges_e": {"Hf": 1.2, "Al": -0.01, "Si": -2.39}, "charges_of_unlike_sites_e": {"Hf1": 1.28, "Hf2": 1.12}, "mean_basin_volumes_Å3": {"Hf": 16.2, "Al": 14.9, "Si": 24.6}}, "ground_state": {"method": "r²SCAN", "program": "our DFT code", "energy_above_hull_meV_per_atom": 51, "magnetic_order": "none"}, "run_times": {"this_property": ["Our DFT code, r²SCAN single point with Bader charges (4 atoms, 2,880 k-points): 49 s on 4 vCPUs (AMD EPYC)."]}}